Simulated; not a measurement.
{"formula": "La2Cu3Zn4Al", "space_group": "P-4m2", "property": "orbital make-up of the electronic states", "method": {"name": "r²SCAN, with Löwdin's projections of the states", "program": "our DFT code", "known_error": "In our tests on 61 crystals, our DFT code and VASP agreed within 0.05 eV on a centre and 1 point on a share nine times in ten, but another choice of orbitals often changes a share by 10 to 60% of itself, and typically moves a centre by 0.1 eV, or by 0.3 for an early metal's d and 0.7 for a metal's p."}, "notes": ["Our DFT code projects the states on free atoms' orbitals, made orthogonal by Löwdin's method, and our own script averages over energy, so counts and shares are approximate.", "A shell's centre is the mean energy of the middle 80% of its filled states, over all its element's atoms, and its marks are the means around their 10% and 90% points. Its count includes its share of the bonds, so a formally empty shell has one too.", "In our tests against measurement (in arXiv:1505.05245 and arXiv:2007.11150), r²SCAN put the d states of Zn and Cd 1.6 to 3.2 eV too high.", "Energies are from the Fermi level, and states are counted down to −12 eV, or −17 for La 5d, Zn 3d and Al 3p. A shell may have gaps between its marks, so its centre is a mean and needn't be a level. Weight in a distant band can pull a mark far out, and the centre too.", "Densities of states are of both spins, and are converged to about 5%, except beside narrow peaks and in dips. Those at the Fermi level are averaged over about 0.1 eV, so beside a steep edge they take in its tail.", "The d shell of La is wide enough to take in part of the neighbours' states, so its weight in the filled states and at the Fermi level can be too high.", "The f shell of La is empty in the free atom, so its count is mixed in from other states, and its weight in the filled states and at the Fermi level depends much on the projection."], "caution": "Some of these results are doubtful; see the notes after them.", "structure": {"cell": {"a": 4.183, "c": 10.632}, "sites": [["La", "2g", 0, 0.5, 0.2548], ["Cu", "1a", 0, 0, 0], ["Cu", "2g", 0, 0.5, 0.6292], ["Zn", "1c", 0.5, 0.5, 0.5], ["Zn", "1d", 0, 0, 0.5], ["Zn", "2g", 0, 0.5, 0.865], ["Al", "1b", 0.5, 0.5, 0]], "relaxed_in": "r²SCAN", "starting_structure": "a calculated one from the Alexandria database"}, "values": {"filled_shells": {"La 5d": {"electrons_per_atom": 2.6, "centre_eV": -2.13, "lower_mark_eV": -5.9, "upper_mark_eV": -0.2}, "La 4f": {"electrons_per_atom": 0.2, "centre_eV": -1.53, "lower_mark_eV": -4.6, "upper_mark_eV": -0.1}, "Cu 3d": {"electrons_per_atom": 9.8, "centre_eV": -3.11, "lower_mark_eV": -3.8, "upper_mark_eV": -2.5}, "Zn 3d": {"electrons_per_atom": 9.9, "centre_eV": -7.35, "lower_mark_eV": -7.6, "upper_mark_eV": -7.1}, "Al 3p": {"electrons_per_atom": 2.9, "centre_eV": -2.49, "lower_mark_eV": -6.2, "upper_mark_eV": -0.4}}, "states_at_the_fermi_level_per_eV_per_atom": 0.71, "mean_states_per_eV_per_atom_in_ranges_from_the_fermi_level": {"−1.5 to 0 eV": 0.49, "−0.3 to 0 eV": 0.65, "0 to 0.3 eV": 0.76, "0 to 1.5 eV": 0.47}, "shares_at_the_fermi_level_percent": {"La 5d": 40, "Al 3p": 10, "Cu 3d": 5, "La 4f": 4, "Zn 3d": 1, "the rest": 40}, "states_at_the_fermi_level_per_eV_per_atom_of_its_element": {"La 5d": 1.42, "La 4f": 0.13, "Cu 3d": 0.11, "Zn 3d": 0.012, "Al 3p": 0.73}}, "ground_state": {"method": "r²SCAN", "program": "our DFT code", "energy_above_hull_meV_per_atom": 70, "magnetic_order": "none"}, "notes_on_the_results": {"notes": ["Within 1.5 eV of the Fermi level the density of states, per eV and atom and averaged over about 0.1 eV, is highest (0.76) at +0.20 eV. It stays above half of that from −1.58 to +0.83 eV, which reaches beyond those 1.5 eV. Within 1.5 eV of the Fermi level it is lowest (0.24) at +1.25 eV.", "The rest of the states lies in shells that aren't named, such as most elements' outer s, or in no orbital, as between the atoms. At the Fermi level it is so large that the named shells are a poor description. Most metals' empty p shells aren't projected on, so their neighbours' counts and shares take in part of that weight."]}, "run_times": {"this_property": ["Our DFT code, r²SCAN single point with density of states (10 atoms, 324 k-points, 1,792-point k-mesh for the density of states): 35 s on 16 vCPUs (AMD EPYC)."]}}